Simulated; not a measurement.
{"formula": "LaZrPd4Al2", "space_group": "P-6m2", "property": "electric field gradients and quadrupole couplings", "method": {"name": "r²SCAN", "program": "our DFT code", "known_error": "In our tests on 74 crystals, 83 quadrupole couplings of various elements lay typically 10% from the measured ones, and within 25% four times in five, though small ones can be far off."}, "notes": ["The gradients are for atoms at rest. Vzz is the tensor's principal value of largest size. A coupling is the size of eQVzz/h, for the isotope's tabulated quadrupole moment Q (Stone, IAEA, INDC(NDS)-0833, 2021). A site's number counts its element's sites in the structure's order."], "caution": "Some of these results are doubtful; see the notes after them.", "values": {"sites": {"La": {"Vzz_1e21_V_per_m2": -14.0, "asymmetry": 0.0, "isotope": "139La", "quadrupole_coupling_size_MHz": 69.7, "highest_NQR_line_MHz": 14.9}, "Zr": {"Vzz_1e21_V_per_m2": -6.08, "asymmetry": 0.0, "isotope": "91Zr", "quadrupole_coupling_size_MHz": 25.9, "highest_NQR_line_MHz": 7.76}, "Pd1": {"Vzz_1e21_V_per_m2": -0.34, "asymmetry": 0.0, "isotope": "105Pd", "quadrupole_coupling_size_MHz": 5.41, "highest_NQR_line_MHz": 1.62}, "Pd2": {"Vzz_1e21_V_per_m2": 8.27, "asymmetry": 0.0, "isotope": "105Pd", "quadrupole_coupling_size_MHz": 132, "highest_NQR_line_MHz": 39.6}, "Al": {"Vzz_1e21_V_per_m2": 3.54, "asymmetry": 0.0, "Vzz_axis": "along c", "isotope": "27Al", "quadrupole_coupling_size_MHz": 12.5, "highest_NQR_line_MHz": 3.76}}}, "structure": {"cell": {"a": 4.361, "c": 9.151}, "sites": [["La", "1a", 0, 0, 0], ["Zr", "1d", "1/3", "2/3", 0.5], ["Pd", "2g", 0, 0, 0.3453], ["Pd", "2h", "1/3", "2/3", 0.1939], ["Al", "2i", "2/3", "1/3", 0.28]], "relaxed_in": "r²SCAN", "starting_structure": "a calculated one from the Open Quantum Materials Database"}, "ground_state": {"method": "r²SCAN", "program": "our DFT code", "energy_above_hull_meV_per_atom": 28, "magnetic_order": "none"}, "notes_on_the_results": {"notes": ["By Löwdin's projections, Al's p orbital along the axis of Vzz holds 0.66 electrons, and the two across it 0.85 each on average. These counts move charge from anions to cations, so they compare only between sites with like neighbours, and to about 0.03 electron. In our tests an imbalance of under 0.2 electron followed the gradient poorly.", "The gradient at Pd1 and Pd2 is what is left of large parts that cancel. In our repeats of gradients over 0.3 × 10²¹ V/m² that passed our other checks, our DFT code's and VASP's sizes differed by over a quarter at 3 of 36 sites of Pd and 12 of 55 of Pt.", "At La, Zr, Pd1 and Pd2, a coarser mesh of k-points may change the gradient by up to a quarter, or by 0.04 × 10²¹ V/m² where it is small."]}, "run_times": {"this_property": ["Our DFT code, r²SCAN single point with electric field gradients (8 atoms, 3,249 k-points): 17 s on 16 vCPUs (AMD EPYC).", "Our DFT code, r²SCAN single point with electric field gradients (8 atoms, 1,575 k-points): 51 s on 4 vCPUs (AMD EPYC).", "Our DFT code, r²SCAN single point (8 atoms, 864 k-points): 51 s on 4 vCPUs (AMD EPYC).", "Together these used 11 vCPU-minutes."]}}